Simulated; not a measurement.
{"material": "amorphous Al₇₃Si₂₂Ba₅ oxide", "family": "silicate glasses and oxynitrides", "design": {"base": "Al", "second": "Si", "second_percent": 22, "third": "Ba", "third_percent": 5, "fourth": null, "fourth_percent": 0, "nitrogen": 0}, "nominal_atomic_percent": {"Al": 28.24, "Ba": 1.93, "O": 61.32, "Si": 8.51}, "method": "One cell of this glass, which learned potentials quenched from the melt and DFT then relaxed. One cell's values scatter about the glass's. Springs kept the hot anions from pairing. So fast a quench leaves more disorder than a real glass has, and the composition may really crystallise or unmix. VASP then calculated the cells in r²SCAN+rVV10 at one k-point, without spin. A learned potential proposes how the ions follow a strain or a field, and directions in which it slides are pinned. That can leave one cell's modulus a fifth too high. The moduli are Voigt's averages, an upper bound. Neighbours are counted within 1.32 times the cation's usual distance to its three nearest anions, and their means are over the cations. The mean bond length averages each kind of bond's median. The formation energy is from the elements' crystals and molecules, with no correction. The electrons' responses are plain r²SCAN's. The spectrum is of independent electrons on a finer mesh, with the empty bands raised by HSE06's shift. Tauc's line is fitted where α is 30,000 to 200,000 per cm, and no gap is given where it ends well below the cells' lowest transitions. The index is at 633 nm, from ε∞ in a finite field, with that spectrum's dispersion.", "check_against_measurements": {"summary": "Against measurements on dense films and bulk glasses of oxides and oxynitrides, this method's mean error, and its root-mean-square error in a change, were: density 1% low and 5% (45 cases); Young's modulus 18% low and 21% (29 cases); index 1% high and 3% (34 cases); dielectric constant κ 3% low and 37% (76 cases); Tauc gap 13% low and 23% (31 cases, and 1 with no value). Over amorphous materials of all sorts, they were 1% high and 2% for 50 bond lengths, and 1% high and 13% for 53 coordination numbers. No formation energy or thermal conductivity was compared.", "properties": {"density": {"bar": "met", "least_change_taken_as_resolved": "12%"}, "Young's modulus": {"bar": "missed, with an error in a change of 21% (23% among films), against a bar of 11% and 64% for predicting no change", "least_change_taken_as_resolved": "26%"}, "refractive index": {"bar": "missed, with an error in a change of 4.1% among films, against a bar of 3.5% and 19% for predicting no change", "least_change_taken_as_resolved": "7%"}, "dielectric constant κ": {"bar": "missed, with an error in a change of 37% (45% among films), against a bar of 15% and 90% for predicting no change", "least_change_taken_as_resolved": "57%"}, "Tauc gap": {"bar": "missed, with an error in a change of 23%, against a bar of 9% and 39% for predicting no change", "least_change_taken_as_resolved": "26%"}, "mean bond length": {"bar": "missed, with an error in a change of 2.7% among films, against a bar of 2% and 22% for predicting no change", "least_change_taken_as_resolved": "4%"}, "mean coordination number": {"bar": "missed, with an error in a change of 13% (15% among films), against a bar of 10% and 69% for predicting no change", "least_change_taken_as_resolved": "17%"}}}, "atoms_in_the_cell": {"Al": 28, "Ba": 2, "O": 60, "Si": 8}, "density_g_per_cm3": 2.918, "youngs_modulus_gpa": 95.298, "mean_coordination": 4.579, "mean_bond_length_angstrom": 1.869, "formation_energy_ev_per_atom": -3.141, "static_dielectric_constant": 7.559, "refractive_index": 1.596, "tauc_gap_ev": 5.975, "bulk_modulus_gpa": 67.794, "shear_modulus_gpa": 37.646, "electronic_dielectric_constant": 2.512, "hse06_gap_between_levels_at_gamma_ev": 5.417, "failures": [], "structure_from_the_learned_potential": {"cubic_cell_side_angstrom": 10.829, "positions_angstrom": {"Al": [[3.286, 2.735, 9.854], [2.965, 7.096, 6.631], [9.797, 0.823, 0.031], [2.649, 7.796, 3.353], [2.268, 1.066, 7.527], [9.385, 0.555, 2.579], [7.637, 9.361, 0.765], [4.945, 8.079, 4.649], [6.717, 2.229, 3.836], [4.462, 9.432, 1.328], [4.85, 9.856, 7.285], [3.728, 8.176, 9.3], [7.681, 1.08, 8.017], [3.362, 6.339, 0.493], [6.989, 6.686, 6.741], [7.165, 5.534, 4.352], [6.651, 3.088, 9.428], [3.729, 10.532, 4.108], [10.194, 0.147, 8.302], [0.758, 8.85, 7.417], [4.521, 5.151, 8.364], [0.624, 2.696, 2.302], [1.865, 2.493, 4.966], [1.975, 10.465, 9.913], [4.66, 5.386, 2.762], [6.187, 10.39, 9.588], [6.889, 4.001, 6.487], [4.586, 1.625, 5.853]], "Ba": [[0.009, 5.431, 4.598], [8.01, 9.979, 5.296]], "O": [[2.981, 10.513, 0.591], [4.312, 0.239, 2.492], [0.072, 9.086, 5.686], [4.669, 9.692, 9.136], [5.998, 5.404, 7.433], [2.172, 9.668, 3.922], [10.363, 4.761, 10.166], [0.293, 0.014, 10.09], [6.568, 1.261, 9.525], [4.704, 3.563, 9.13], [4.154, 2.126, 0.56], [6.428, 7.275, 5.126], [9.102, 1.195, 9.315], [6.524, 10.474, 7.629], [8.005, 5.451, 6.028], [1.967, 3.723, 10.273], [1.663, 6.2, 0.188], [3.221, 1.316, 4.708], [8.824, 10.573, 1.076], [4.409, 4.692, 1.121], [3.462, 5.385, 6.877], [3.349, 7.337, 4.938], [0.633, 4.303, 1.697], [3.284, 6.429, 2.384], [1.779, 2.452, 6.689], [2.081, 1.78, 2.076], [6.369, 5.91, 2.646], [4.194, 8.081, 7.418], [2.612, 1.225, 9.261], [8.988, 6.88, 9.497], [8.624, 6.089, 3.442], [9.992, 9.081, 8.345], [8.061, 1.224, 3.396], [7.742, 9.213, 9.798], [7.749, 8.008, 7.475], [10.229, 1.711, 1.504], [7.75, 8.02, 1.797], [6.58, 3.267, 0.356], [8.363, 5.613, 0.826], [4.801, 3.334, 6.201], [7.839, 4.461, 9.315], [5.997, 9.965, 0.604], [3.959, 6.335, 9.504], [1.336, 7.257, 7.021], [9.032, 0.521, 7.002], [2.11, 8.943, 9.035], [0.419, 2.689, 4.026], [5.476, 2.979, 2.742], [4.368, 8.661, 3.02], [3.918, 0.562, 7.093], [7.104, 2.717, 7.609], [0.986, 10.697, 7.541], [4.788, 9.677, 5.365], [3.906, 8.06, 0.35], [10.326, 10.185, 3.431], [7.112, 3.729, 4.696], [0.86, 7.722, 3.481], [4.902, 5.255, 4.501], [2.605, 4.104, 4.69], [5.987, 1.169, 5.0]], "Si": [[8.643, 8.263, 8.782], [8.864, 5.362, 10.122], [3.897, 4.507, 5.533], [0.565, 9.216, 4.17], [5.27, 3.271, 1.184], [3.303, 1.022, 1.495], [7.842, 6.452, 2.062], [0.945, 4.769, 0.161]]}}, "structure_relaxed_by_dft": {"cubic_cell_side_angstrom": 10.802, "positions_angstrom": {"Al": [[3.286, 2.731, 9.825], [2.938, 7.062, 6.615], [9.768, 0.847, 0.029], [2.63, 7.749, 3.332], [2.262, 1.072, 7.503], [9.369, 0.561, 2.569], [7.618, 9.348, 0.763], [4.925, 8.042, 4.635], [6.695, 2.23, 3.82], [4.442, 9.411, 1.329], [4.83, 9.815, 7.264], [3.702, 8.149, 9.286], [7.659, 1.07, 7.993], [3.361, 6.314, 0.497], [6.982, 6.675, 6.723], [7.146, 5.527, 4.343], [6.64, 3.074, 9.402], [3.718, 10.49, 4.096], [10.17, 0.162, 8.279], [0.765, 8.822, 7.428], [4.516, 5.14, 8.34], [0.619, 2.712, 2.308], [1.865, 2.488, 4.944], [1.967, 10.451, 9.885], [4.657, 5.335, 2.757], [6.163, 10.357, 9.559], [6.888, 3.994, 6.471], [4.583, 1.608, 5.843]], "Ba": [[10.792, 5.42, 4.671], [7.958, 9.964, 5.266]], "O": [[2.962, 10.494, 0.595], [4.311, 0.241, 2.489], [0.085, 9.061, 5.689], [4.643, 9.66, 9.116], [5.983, 5.395, 7.404], [2.162, 9.635, 3.893], [10.336, 4.731, 10.121], [0.293, 0.05, 10.059], [6.54, 1.252, 9.496], [4.704, 3.553, 9.106], [4.146, 2.119, 0.553], [6.422, 7.263, 5.108], [9.065, 1.209, 9.289], [6.498, 10.437, 7.609], [8.002, 5.442, 6.019], [1.964, 3.705, 10.247], [1.664, 6.19, 0.163], [3.215, 1.302, 4.697], [8.81, 10.554, 1.069], [4.416, 4.686, 1.086], [3.448, 5.36, 6.864], [3.323, 7.306, 4.925], [0.632, 4.311, 1.69], [3.283, 6.386, 2.38], [1.804, 2.472, 6.67], [2.084, 1.802, 2.091], [6.359, 5.886, 2.633], [4.162, 8.056, 7.398], [2.617, 1.223, 9.235], [8.979, 6.866, 9.473], [8.614, 6.079, 3.444], [9.98, 9.07, 8.349], [8.025, 1.222, 3.361], [7.715, 9.191, 9.774], [7.744, 7.999, 7.447], [10.209, 1.725, 1.502], [7.73, 8.009, 1.799], [6.59, 3.22, 0.366], [8.355, 5.597, 0.825], [4.798, 3.314, 6.187], [7.791, 4.47, 9.289], [5.975, 9.941, 0.602], [3.961, 6.322, 9.481], [1.311, 7.214, 7.022], [9.007, 0.507, 6.979], [2.084, 8.919, 9.013], [0.403, 2.687, 4.031], [5.436, 3.006, 2.746], [4.357, 8.637, 3.012], [3.904, 0.549, 7.078], [7.099, 2.708, 7.587], [0.988, 10.68, 7.522], [4.765, 9.639, 5.356], [3.877, 8.044, 0.355], [10.295, 10.158, 3.421], [7.102, 3.722, 4.68], [0.841, 7.688, 3.477], [4.913, 5.25, 4.504], [2.614, 4.093, 4.653], [5.978, 1.156, 4.981]], "Si": [[8.63, 8.249, 8.762], [8.843, 5.349, 10.092], [3.896, 4.491, 5.519], [0.558, 9.185, 4.164], [5.265, 3.261, 1.17], [3.293, 1.027, 1.501], [7.834, 6.437, 2.061], [0.941, 4.763, 0.151]]}}, "run_times": ["melt and quench on the learned potential PET-MAD-S 1.6, 6 runs (98 to 101 atoms): 6,478 to 7,321 s each on 4 vCPUs (AMD EPYC).", "r²SCAN+rVV10 relaxation in VASP, 6 runs (98 to 101 atoms): 189 to 618 s each on 16 vCPUs (AMD EPYC, Intel Xeon).", "r²SCAN response to a field in VASP, 4 runs (98 to 101 atoms): 467 to 715 s each on 16 vCPUs (AMD EPYC, Intel Xeon).", "r²SCAN+rVV10 force constants in VASP, 4 runs (98 to 101 atoms): 343 to 617 s each on 16 vCPUs (AMD EPYC, Intel Xeon).", "r²SCAN+rVV10 elastic constants in VASP, 6 runs (98 to 101 atoms): 487 to 991 s each on 16 vCPUs (AMD EPYC).", "HSE06 levels in VASP, 4 runs (98 to 101 atoms): 101 to 199 s each on 16 vCPUs (AMD EPYC, Intel Xeon).", "r²SCAN optical spectrum in VASP, 4 runs (98 to 101 atoms): 273 to 651 s each on 16 vCPUs (AMD EPYC, Intel Xeon)."]}